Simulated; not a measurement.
{"formula": "ScAu", "space_group": "Pm-3m", "property": "vacancy", "of": {"defect": "Sc vacancy", "charge": 0}, "method": {"name": "r²SCAN supercell, relaxed in a fixed cell", "program": "dft", "known_error": "In 25 pure metals the vacancy's energy was 0.3 eV from the measured one on average and up to 1.1 eV off; no alloy or metallic compound was checked, and of magnetic compounds only two oxides, whose O vacancies were 0.3 and 0.9 eV too high."}, "notes": ["It is in a supercell of 54 atoms that repeats every 10.2 Å.", "In the compound the chemical potential of Sc is at most its element's, and wherever it is lower, the vacancy costs less by as much.", "The values leave out spin–orbit coupling."], "values": {"formation_energy_with_its_atom_put_in_its_element_eV": 1.8, "the_same_with_no_atom_moved_eV": 2.38, "element_as": "hcp Sc (space group P6_3/mmc, ferromagnetic in r²SCAN, unlike the real metal; the moments lower that metal by about 40 meV per Sc atom)", "change_of_net_moment_muB": 0.0}, "structure": {"cell": {"a": 3.384}, "sites": [["Sc", "1a", 0, 0, 0], ["Au", "1b", 0.5, 0.5, 0.5]], "relaxed_in": "r²SCAN", "starting_structure": "a measured one from the Crystallography Open Database"}, "ground_state": {"method": "r²SCAN", "program": "dft", "energy_above_hull_meV_per_atom": 0, "magnetic_order": "none"}, "notes_on_the_results": {"notes": ["Relaxing moves the nearest atoms: 8 Au by 0.27 Å outwards; 6 Sc by 0.23 Å inwards.", "A learned potential (PET-OMat) gave DFT its first guess, and found no other low minimum by pushing the atoms around this vacancy."]}, "run_times": {"this_property": ["The learned potential PET-OMat, relaxations of a supercell with a vacancy (53 atoms, 1 defect position): 20 s on 16 vCPUs (Intel Xeon).", "r²SCAN relaxation in a fixed cell, 2 runs (3×3×3 k-mesh, 4 steps): 22 s (53 atoms) and 26 s (54 atoms) on 16 vCPUs (AMD EPYC).", "r²SCAN single point, 5 runs: from 3 s (2 atoms, 9×9×9 k-mesh) to 63 s (53 atoms, 3×3×3 k-mesh, spin-polarised) on 4 vCPUs, summing to 2.8 min.", "r²SCAN single point (53 atoms, 128 k-points): 56 s on 16 vCPUs (AMD EPYC).", "Together these used 44 vCPU-minutes.", "Its runs, timed or not, include those on the perfect crystal, but not any shared ones behind its element's energy."]}}